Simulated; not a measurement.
{"formula": "Sr2GaSbO6", "space_group": "Fm-3m", "property": "Mössbauer parameters", "of": {"nucleus": "121Sb"}, "method": {"name": "r²SCAN", "program": "dft", "known_error": "In our tests its isomer shifts missed 16 measured ones by 0.5 mm/s on average, and its quadrupole couplings missed 83 measured ones of various elements, three of them Sb's, by 10% in the median."}, "notes": ["The parameters are for atoms at rest. Velocities are for the γ ray of 37.13 keV.", "The isomer shift is against InSb, from the density at the nucleus by a straight line that is fitted to the measured shifts of 16 sites. In our tests that line put InSb itself at +0.47 mm/s, and not at zero. How well it ranks similar crystals hasn't been tested.", "The values leave out spin–orbit coupling.", "The remaining notes are on the crystal's structure and ground state.", "A real form can lie above another if it is made at high pressure or temperature. DFT can also misrank two forms, as r²SCAN puts rutile above anatase, and hcp Co above bcc.", "The gap in r²SCAN is typically 20 to 30% too narrow, by our tests."], "caution": "The crystal's structure or ground state is in some doubt; see the notes after the results.", "values": {"sites": {"Sb": {"isomer_shift_mm_per_s": 8.92, "quadrupole_coupling_mm_per_s": 0}}}, "structure": {"cell": {"a": 7.875}, "sites": [["Sr", "8c", 0.25, 0.25, 0.25], ["Ga", "4a", 0, 0, 0], ["Sb", "4b", 0.5, 0.5, 0.5], ["O", "24e", 0.2501, 0, 0]], "relaxed_in": "r²SCAN", "starting_structure": "a calculated one from the Materials Project"}, "ground_state": {"method": "r²SCAN", "program": "dft", "energy_above_hull_meV_per_atom": 6, "magnetic_order": "none"}, "notes_on_the_results": {"notes": ["By Löwdin's projections, Sb's valence shell holds 0.88 s and 1.79 p electrons. These counts move charge from anions to cations, so they compare only between sites with like neighbours, and to about 0.03 electron. In a few test crystals an s electron was worth about −19 mm/s of shift, and a p electron +1.", "The remaining notes are on the crystal's structure and ground state.", "The crystal lies 6 meV per atom above another structure of this formula, one from the Materials Project in space group I4/m."]}, "run_times": {"this_property": ["r²SCAN single point with electric field gradients (10 atoms, 7×7×7 k-mesh): 5 s on 4 vCPUs (AMD EPYC).", "r²SCAN single point (10 atoms, 7×7×7 k-mesh): 5 s on 4 vCPUs (AMD EPYC).", "Together these used 40 vCPU-seconds."]}}